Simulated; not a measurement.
{"material": "amorphous Ta₀.₈Si₀.₂O₁.₄₆N₀.₆₃ on GaN", "family": "amorphous insulators on GaN and silicon carbide", "design": {"channel": "GaN", "host": "Ta", "guest": "Si", "share": 0.2, "nitrogen": 0.3}, "what": "one cell of amorphous Ta₀.₈Si₀.₂O₁.₄₆N₀.₆₃", "formula": "Ta28N22O51Si7", "method": "Quenched from the melt with the learned potential PET-MAD, which also gave the vibrations, and relaxed with its cell in r²SCAN (our DFT code). The gap with vibrations is from one snapshot, so its difference from the gap at rest is noisy. A gap is at Γ. It passes over one filled level for every 20 anions, and up to as many empty ones that are spread over fewer than ten atoms. The optical permittivity is from r²SCAN in VASP.", "check_against_measurements": {"summary": "Barriers for holes were compared with 18 photoemission values from three groups, mostly of simple oxides on GaN. A change of insulator within one group's values was 0.63 eV off, against 1.03 eV for predicting no change, but among the metal oxides alone it was hardly better than predicting no change. Barriers for electrons failed the same check (1.6 eV off, no better than no change), and oxynitrides, the interface's own dipole and the other properties are unchecked.", "properties": {"barrier for holes": {"bar": "missed, with an error in a change of 0.63 eV, where 0.5 was allowed and predicting no change gives 1.03", "least_change_taken_as_resolved": "0.65 eV"}}, "failed": {"barrier for electrons": "an error in a change of 1.63 eV, against a bar of 0.50 and 1.60 for predicting no change"}}, "known_limit": "Against 12 measured cases on GaN and SiC, ten of this method's conduction edges were within about 0.8 eV, as often high as low. MgO's was about 3 eV too low, and that of an oxide of Al and Ti 1.5 eV too high. So a change in the barrier for electrons between insulators was no better than predicting none.", "caveats": ["By our own rule, a cell is partly crystallised if its cations' strongest Bragg peak is over half a perfect crystal's. Glassy ones have 0.15 to 0.4 of it, and some lie between.", "The hybrid's gaps of these glasses can miss those of real films by about 2 eV either way. Silica's is 9.9 eV against a measured 8.9 (Afanas'ev and Stesmans, 2000), and MgO's barriers on GaN are 2.3 eV for holes and 0.1 for electrons, against a measured 1.2 and 2.8 (Supardan and colleagues, 2019)."], "quench_ps": 13.8, "partly_crystallised": false, "density_g_cm3": 6.23, "optical_permittivity_zz": 4.205, "gap_ev": {"r2scan": 2.768, "hse06": 3.555, "dielectric_dependent_pbe0": 4.207, "dielectric_dependent_pbe0_with_vibrations": 3.898}, "cations": {"Si": {"anions_around": 4.0, "median_bond_angstrom": 1.655}, "Ta": {"anions_around": 5.357, "median_bond_angstrom": 1.976}}, "largest_force_left_ev_angstrom": 0.052, "structure_from_learned_potential": {"lattice_angstrom": [[11.914, 0.0, 0.0], [0.0, 11.914, 0.0], [0.0, 0.0, 11.914]], "sites_fractional": [["N", 0.2088, 0.3203, 0.3558], ["O", 0.9097, 0.8215, 0.8644], ["Si", 0.1731, 0.1864, 0.2994], ["O", 0.3892, 0.7909, 0.8632], ["N", 0.7689, 0.9881, 0.8032], ["O", 0.532, 0.4298, 0.0182], ["N", 0.4398, 0.3515, 0.2555], ["O", 0.7304, 0.5135, 0.3104], ["N", 0.4639, 0.9995, 0.2723], ["Ta", 0.7813, 0.1297, 0.6941], ["N", 0.8222, 0.0084, 0.5951], ["Ta", 0.9593, 0.6018, 0.5931], ["N", 0.8635, 0.2346, 0.5871], ["O", 0.2257, 0.4161, 0.8757], ["O", 0.2523, 0.0288, 0.776], ["O", 0.7897, 0.812, 0.5347], ["O", 0.4959, 0.1438, 0.0968], ["O", 0.9429, 0.7382, 0.666], ["Ta", 0.2692, 0.3757, 0.2151], ["O", 0.7922, 0.5908, 0.5839], ["O", 0.9764, 0.9342, 0.4502], ["O", 0.3032, 0.7658, 0.1352], ["Ta", 0.1496, 0.9546, 0.6839], ["Ta", 0.5312, 0.8582, 0.3607], ["Ta", 0.5093, 0.3014, 0.122], ["Ta", 0.8245, 0.9371, 0.9423], ["N", 0.9944, 0.4783, 0.702], ["O", 0.705, 0.7763, 0.7225], ["O", 0.5184, 0.5261, 0.3923], ["N", 0.4948, 0.9057, 0.0628], ["Ta", 0.8839, 0.5131, 0.3069], ["Ta", 0.0874, 0.4986, 0.8362], ["Ta", 0.2311, 0.04, 0.9381], ["Si", 0.5802, 0.2477, 0.5428], ["Si", 0.2064, 0.7407, 0.5344], ["O", 0.6492, 0.3228, 0.1886], ["O", 0.3254, 0.6837, 0.5104], ["N", 0.2166, 0.8052, 0.6655], ["O", 0.32, 0.19, 0.5074], ["Si", 0.0183, 0.4254, 0.0768], ["N", 0.0816, 0.703, 0.0928], ["N", 0.1784, 0.8704, 0.916], ["Ta", 0.4089, 0.7668, 0.0211], ["Si", 0.4431, 0.0205, 0.1329], ["O", 0.4399, 0.434, 0.8076], ["O", 0.9856, 0.296, 0.0459], ["O", 0.8736, 0.0785, 0.9922], ["Ta", 0.2621, 0.7202, 0.7961], ["Ta", 0.6718, 0.6926, 0.594], ["O", 0.5478, 0.5842, 0.6317], ["Ta", 0.8124, 0.9577, 0.4333], ["N", 0.0493, 0.1362, 0.3515], ["N", 0.0739, 0.2884, 0.5518], ["Ta", 0.9691, 0.1951, 0.9263], ["O", 0.1834, 0.8326, 0.4405], ["O", 0.7166, 0.8641, 0.0311], ["N", 0.0807, 0.2681, 0.811], ["O", 0.5856, 0.7529, 0.4783], ["Ta", 0.9648, 0.8092, 0.2067], ["Ta", 0.3908, 0.4584, 0.9525], ["O", 0.9522, 0.5375, 0.4475], ["O", 0.1092, 0.6468, 0.5487], ["O", 0.5209, 0.15, 0.4698], ["N", 0.6505, 0.3224, 0.4459], ["O", 0.0002, 0.9526, 0.7203], ["O", 0.9255, 0.6662, 0.269], ["Ta", 0.0536, 0.7821, 0.953], ["Ta", 0.397, 0.0659, 0.4115], ["N", 0.3298, 0.6039, 0.9945], ["O", 0.9232, 0.4709, 0.1588], ["O", 0.9091, 0.3516, 0.3468], ["O", 0.0868, 0.8901, 0.2537], ["O", 0.4324, 0.7301, 0.3221], ["Ta", 0.9396, 0.2271, 0.4345], ["N", 0.3306, 0.4617, 0.5192], ["Ta", 0.2187, 0.6181, 0.1249], ["Si", 0.223, 0.2855, 0.8143], ["O", 0.087, 0.0835, 0.9605], ["Ta", 0.4315, 0.4756, 0.6472], ["N", 0.8671, 0.2233, 0.8063], ["Ta", 0.3793, 0.5968, 0.3876], ["O", 0.3177, 0.5947, 0.7299], ["O", 0.988, 0.4826, 0.9521], ["N", 0.2824, 0.5494, 0.2643], ["O", 0.8312, 0.1125, 0.3959], ["Ta", 0.1174, 0.9765, 0.3922], ["O", 0.2722, 0.3166, 0.6928], ["O", 0.948, 0.8715, 0.0576], ["Ta", 0.2411, 0.3198, 0.5228], ["O", 0.5529, 0.7045, 0.0522], ["O", 0.2804, 0.1949, 0.897], ["O", 0.4213, 0.9269, 0.4744], ["N", 0.1128, 0.655, 0.8502], ["O", 0.6562, 0.9481, 0.4083], ["O", 0.641, 0.1821, 0.6484], ["N", 0.1496, 0.4619, 0.1141], ["Si", 0.6076, 0.8244, 0.1003], ["O", 0.1965, 0.2304, 0.1709], ["O", 0.161, 0.0254, 0.5504], ["Ta", 0.8429, 0.873, 0.6882], ["O", 0.625, 0.8173, 0.2321], ["O", 0.346, 0.3444, 0.0567], ["N", 0.2504, 0.0704, 0.333], ["Ta", 0.9776, 0.3072, 0.6792], ["O", 0.3166, 0.0255, 0.07], ["O", 0.5066, 0.3419, 0.6117], ["Ta", 0.6056, 0.4054, 0.3283], ["O", 0.8519, 0.8861, 0.2791]]}, "structure_after_r2scan": {"lattice_angstrom": [[12.353, -0.355, -0.112], [-0.355, 11.622, 0.422], [-0.112, 0.422, 11.884]], "sites_fractional": [["N", 0.2209, 0.3148, 0.3567], ["O", 0.8917, 0.7962, 0.8712], ["Si", 0.1819, 0.1829, 0.2998], ["O", 0.366, 0.8546, 0.8792], ["N", 0.7809, 0.9729, 0.798], ["O", 0.5184, 0.4849, 0.0048], ["N", 0.4341, 0.3705, 0.2453], ["O", 0.7348, 0.5182, 0.3037], ["N", 0.4645, 0.0103, 0.2739], ["Ta", 0.797, 0.1145, 0.679], ["N", 0.833, 0.9946, 0.5885], ["Ta", 0.9495, 0.594, 0.5915], ["N", 0.8755, 0.2369, 0.576], ["O", 0.2328, 0.4404, 0.8651], ["O", 0.2362, 0.0536, 0.7699], ["O", 0.7934, 0.7975, 0.5318], ["O", 0.4748, 0.1758, 0.0906], ["O", 0.9314, 0.7189, 0.6782], ["Ta", 0.2674, 0.3874, 0.2082], ["O", 0.7866, 0.5724, 0.5842], ["O", 0.9773, 0.9133, 0.4443], ["O", 0.2885, 0.7841, 0.1523], ["Ta", 0.146, 0.9427, 0.6967], ["Ta", 0.5354, 0.8593, 0.3678], ["Ta", 0.4943, 0.3398, 0.1073], ["Ta", 0.8227, 0.9199, 0.9455], ["N", 0.9901, 0.4672, 0.6993], ["O", 0.7063, 0.752, 0.7212], ["O", 0.5151, 0.538, 0.3804], ["N", 0.5124, 0.9387, 0.0672], ["Ta", 0.8823, 0.5084, 0.3023], ["Ta", 0.0787, 0.4873, 0.8371], ["Ta", 0.2306, 0.0427, 0.9311], ["Si", 0.5862, 0.2348, 0.5397], ["Si", 0.2059, 0.735, 0.5435], ["O", 0.6308, 0.3581, 0.1746], ["O", 0.306, 0.6602, 0.517], ["N", 0.2218, 0.8006, 0.6717], ["O", 0.3219, 0.171, 0.517], ["Si", 0.0118, 0.4246, 0.0796], ["N", 0.0738, 0.7064, 0.0868], ["N", 0.1589, 0.8764, 0.8988], ["Ta", 0.3894, 0.8183, 0.0371], ["Si", 0.4495, 0.0404, 0.1322], ["O", 0.4328, 0.4203, 0.8131], ["O", 0.9845, 0.2885, 0.0518], ["O", 0.8719, 0.0697, 0.9904], ["Ta", 0.2682, 0.7337, 0.8219], ["Ta", 0.6739, 0.6722, 0.594], ["O", 0.5541, 0.5544, 0.6339], ["Ta", 0.8205, 0.9439, 0.4246], ["N", 0.06, 0.1309, 0.3503], ["N", 0.0876, 0.2697, 0.5552], ["Ta", 0.979, 0.1849, 0.9354], ["O", 0.1943, 0.8308, 0.441], ["O", 0.71, 0.8496, 0.0341], ["N", 0.089, 0.2947, 0.8243], ["O", 0.5868, 0.7457, 0.483], ["Ta", 0.9643, 0.8153, 0.1987], ["Ta", 0.3863, 0.5093, 0.9303], ["O", 0.9403, 0.5305, 0.4486], ["O", 0.0947, 0.6529, 0.5549], ["O", 0.5175, 0.1406, 0.4722], ["N", 0.6367, 0.3299, 0.4397], ["O", 0.9995, 0.9275, 0.7229], ["O", 0.9313, 0.6646, 0.2645], ["Ta", 0.0427, 0.7667, 0.9366], ["Ta", 0.3963, 0.0565, 0.4114], ["N", 0.3087, 0.6465, 0.994], ["O", 0.919, 0.4691, 0.1548], ["O", 0.9284, 0.3481, 0.3423], ["O", 0.0855, 0.8918, 0.2502], ["O", 0.4246, 0.7377, 0.3354], ["Ta", 0.958, 0.2189, 0.431], ["N", 0.3491, 0.4447, 0.52], ["Ta", 0.2099, 0.6346, 0.1249], ["Si", 0.2285, 0.3042, 0.8213], ["O", 0.0929, 0.0822, 0.9663], ["Ta", 0.4452, 0.4345, 0.6514], ["N", 0.9005, 0.1913, 0.7922], ["Ta", 0.3729, 0.5914, 0.3934], ["O", 0.3632, 0.6252, 0.7881], ["O", 0.9796, 0.4816, 0.9505], ["N", 0.2806, 0.5544, 0.2645], ["O", 0.8481, 0.1054, 0.3901], ["Ta", 0.1171, 0.9659, 0.3948], ["O", 0.2803, 0.3165, 0.6967], ["O", 0.9525, 0.873, 0.044], ["Ta", 0.2493, 0.3008, 0.5224], ["O", 0.5158, 0.7291, 0.0598], ["O", 0.2783, 0.2055, 0.9079], ["O", 0.4305, 0.9153, 0.4778], ["N", 0.1176, 0.6498, 0.8474], ["O", 0.6682, 0.947, 0.4041], ["O", 0.6611, 0.1656, 0.6338], ["N", 0.1409, 0.4678, 0.1166], ["Si", 0.5981, 0.8341, 0.1042], ["O", 0.204, 0.2339, 0.1696], ["O", 0.1493, 0.0082, 0.554], ["Ta", 0.8437, 0.8537, 0.6916], ["O", 0.6145, 0.818, 0.2376], ["O", 0.3395, 0.39, 0.0471], ["N", 0.2527, 0.0643, 0.3356], ["Ta", 0.9902, 0.2966, 0.6741], ["O", 0.3285, 0.0035, 0.0576], ["O", 0.5149, 0.3038, 0.627], ["Ta", 0.5965, 0.4231, 0.3207], ["O", 0.8548, 0.8854, 0.2687]]}, "run_times": ["r²SCAN and HSE06 on the channel's crystal in our DFT code (4 atoms): 11 s on 16 vCPUs (Intel Xeon).", "melt, quench and vibrations of the glass with PET-MAD, 6 runs (108 atoms): 2,252 to 3,412 s each on 4 vCPUs (AMD EPYC).", "r²SCAN relaxation of the glass in our DFT code, 6 runs (108 atoms): 176 to 829 s each on 16 vCPUs (AMD EPYC, Intel Xeon).", "levels of the glass in our DFT code, once with HSE06 and twice with dielectric-dependent PBE0, 6 runs (108 atoms): 204 to 554 s each on 16 vCPUs (AMD EPYC, Intel Xeon).", "melt and quench of the insulator on the channel with PET-MAD, 10 runs (284 atoms): 505 to 2,742 s each on 16 vCPUs (AMD EPYC, Intel Xeon).", "r²SCAN relaxation of the stack in our DFT code, 10 runs (374 atoms): 469 to 1,177 s each on 16 vCPUs (Intel Xeon)."]}